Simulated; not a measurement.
{"formula": "Zr7O11N2", "space_group": "P1", "property": "orbital make-up of the electronic states", "method": {"name": "r²SCAN, with Löwdin's projections of the states", "program": "our DFT code", "known_error": "In our tests on 61 crystals, our DFT code and VASP agreed within 0.05 eV on a centre and 1 point on a share nine times in ten, but another choice of orbitals often changes a share by 10 to 60% of itself, and typically moves a centre by 0.1 eV, or by 0.3 for an early metal's d and 0.7 for a metal's p."}, "notes": ["Our DFT code projects the states on free atoms' orbitals, made orthogonal by Löwdin's method, and our own script averages over energy, so counts and shares are approximate.", "A shell's centre is the mean energy of the middle 80% of its filled states, over all its element's atoms, and its marks are the means around their 10% and 90% points. Its count includes its share of the bonds, so a formally empty shell has one too.", "What a shell has below the lowest energy that is counted, as in the 2s bands of N, O and F, is left out, so its count can be short.", "Energies are from the valence-band top, and states are counted down to −12 eV. A shell may have gaps between its marks, so its centre is a mean and needn't be a level. Weight in a distant band can pull a mark far out, and the centre too.", "The shares of the highest filled and the lowest empty state are means over any states that are degenerate with them. Those within 0.3 eV can differ, since a flatter band nearby can outweigh that state.", "The rest of the states lies in shells that aren't named, such as most elements' outer s, or in no orbital, as between the atoms. Most metals' empty p shells aren't projected on, so their neighbours' counts and shares take in part of that weight.", "The remaining notes are on the crystal's structure and ground state.", "The gap in r²SCAN is typically 20 to 30% too narrow, by our tests."], "structure": {"cell": {"a": 8.08, "b": 8.09, "c": 8.12, "alpha": 72.8, "beta": 72.28, "gamma": 72.46}, "sites": [["Zr", "1a", 0, 0, 0], ["Zr", "1a", 0.0128, 0.8403, 0.6352], ["Zr", "1a", 0.0834, 0.5769, 0.284], ["Zr", "1a", 0.1568, 0.3866, 0.9206], ["Zr", "1a", 0.2127, 0.1876, 0.5854], ["Zr", "1a", 0.3302, 0.9456, 0.2369], ["Zr", "1a", 0.3958, 0.6948, 0.8932], ["Zr", "1a", 0.4401, 0.5077, 0.5375], ["Zr", "1a", 0.5212, 0.317, 0.1823], ["Zr", "1a", 0.6052, 0.1012, 0.7932], ["Zr", "1a", 0.6917, 0.8857, 0.4111], ["Zr", "1a", 0.7474, 0.702, 0.0441], ["Zr", "1a", 0.8064, 0.491, 0.7146], ["Zr", "1a", 0.893, 0.2254, 0.3389], ["O", "1a", 0.1144, 0.0537, 0.4419], ["O", "1a", 0.1201, 0.144, 0.1164], ["O", "1a", 0.2007, 0.9408, 0.7674], ["O", "1a", 0.2087, 0.8007, 0.1162], ["O", "1a", 0.2517, 0.7353, 0.4468], ["O", "1a", 0.2734, 0.5959, 0.7648], ["O", "1a", 0.2855, 0.4717, 0.0779], ["O", "1a", 0.308, 0.4175, 0.392], ["O", "1a", 0.442, 0.0655, 0.4048], ["O", "1a", 0.4829, 0.1453, 0.0586], ["O", "1a", 0.5147, 0.871, 0.9381], ["O", "1a", 0.5668, 0.7644, 0.2734], ["O", "1a", 0.5793, 0.7004, 0.6296], ["O", "1a", 0.6401, 0.3881, 0.3508], ["O", "1a", 0.6489, 0.351, 0.6932], ["O", "1a", 0.7791, 0.1266, 0.1886], ["O", "1a", 0.8849, 0.7921, 0.1945], ["O", "1a", 0.9213, 0.6901, 0.509], ["O", "1a", 0.9503, 0.5985, 0.8249], ["O", "1a", 0.9504, 0.4746, 0.1572], ["O", "1a", 0.9843, 0.3671, 0.4853], ["O", "1a", 0.9962, 0.263, 0.8232], ["N", "1a", 0.3509, 0.2653, 0.7179], ["N", "1a", 0.6274, 0.5181, 0.9774], ["N", "1a", 0.7751, 0.0211, 0.5471], ["N", "1a", 0.8458, 0.9315, 0.8737]], "relaxed_in": "r²SCAN", "starting_structure": "a calculated one from the Materials Project"}, "values": {"filled_shells": {"Zr 4d": {"electrons_per_atom": 1.8, "centre_eV": -3.54, "lower_mark_eV": -5.1, "upper_mark_eV": -1.1}, "O 2p": {"electrons_per_atom": 4.9, "centre_eV": -3.0, "lower_mark_eV": -4.9, "upper_mark_eV": -1.1}, "N 2p": {"electrons_per_atom": 4.2, "centre_eV": -1.28, "lower_mark_eV": -3.6, "upper_mark_eV": -0.2}}, "shares_within_0.3_eV_of_the_valence_band_top_percent": {"N 2p": 56, "O 2p": 29, "Zr 4d": 11, "the rest": 4}, "shares_within_0.3_eV_of_the_conduction_band_bottom_percent": {"Zr 4d": 86, "O 2p": 8, "N 2p": 2, "the rest": 4}, "shares_of_the_highest_filled_state_percent": {"N 2p": 60, "O 2p": 24, "Zr 4d": 13, "the rest": 4}, "shares_of_the_lowest_empty_state_percent": {"Zr 4d": 86, "O 2p": 8, "N 2p": 1, "the rest": 5}}, "ground_state": {"method": "r²SCAN", "program": "our DFT code", "energy_above_hull_meV_per_atom": 36, "magnetic_order": "none"}, "run_times": {"this_property": ["Our DFT code, r²SCAN single point with density of states (40 atoms, 4×4×4 k-mesh, 8×8×8 k-mesh for the density of states): 10 min on 16 vCPUs (AMD EPYC)."]}}